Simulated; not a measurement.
{"material": "amorphous Ge₄₈In₁₁S₂₅Se₁₆", "nominal_atomic_percent": {"Ge": 48.0, "In": 11.0, "S": 25.0, "Se": 16.0}, "how_its_cells_were_made": "A learned potential (a NEP) cooled 6 melts of about 100 atoms (starting temperature 1200 K) at 0.7 K/ps, under 0.3 GPa, and another, PET-MAD, annealed them. VASP, in r²SCAN+rVV10 without spin, then relaxed each glass's atoms and volume at 0 K. The melts were cooled under a load, which was chosen to bring six trial glasses near their measured densities. So fast a quench leaves more disorder than a real glass has, and the composition may really crystallise or unmix.", "cell": "Number 3 of 6. One cell's values scatter about the glass's.", "atoms_in_the_cell": {"Ge": 47, "In": 10, "S": 25, "Se": 16}, "structure": {"method": "A learned potential's quench, last relaxed in r²SCAN+rVV10 by our DFT code.", "cubic_cell_side_angstrom": 13.321, "positions_angstrom": {"Ge": [[8.1, 7.71, 10.23], [11.72, 3.54, 6.06], [10.73, 11.94, 12.36], [8.2, 1.77, 2.34], [7.58, 10.21, 10.29], [11.76, 13.32, 4.13], [6.37, 8.37, 2.79], [6.81, 6.25, 8.33], [10.6, 0.32, 8.39], [10.71, 5.96, 9.72], [3.27, 8.89, 0.51], [10.65, 0.66, 0.41], [6.42, 3.72, 8.83], [2.11, 10.9, 9.09], [3.07, 12.29, 2.01], [8.22, 13.25, 8.0], [13.17, 6.48, 9.31], [1.78, 2.02, 4.02], [2.84, 3.9, 6.19], [13.21, 4.16, 0.58], [0.8, 12.63, 10.38], [12.9, 1.6, 0.84], [4.31, 3.8, 12.18], [11.72, 12.29, 10.12], [7.32, 11.25, 0.81], [1.24, 7.31, 5.41], [2.87, 5.94, 9.1], [8.96, 9.66, 5.99], [4.74, 3.08, 2.56], [7.67, 10.84, 7.85], [7.32, 0.8, 11.84], [1.67, 5.5, 1.87], [8.77, 2.28, 13.24], [0.46, 11.99, 5.03], [9.16, 4.01, 9.28], [9.02, 11.0, 2.54], [0.97, 12.76, 0.76], [0.71, 9.26, 3.28], [8.32, 11.89, 11.95], [7.53, 3.25, 5.94], [4.5, 11.38, 9.11], [5.39, 12.88, 1.27], [11.72, 1.07, 6.33], [5.62, 6.8, 11.38], [6.78, 1.27, 9.48], [9.84, 13.28, 2.66], [12.95, 8.6, 10.78]], "In": [[4.23, 6.44, 1.54], [10.35, 8.72, 1.88], [11.56, 5.6, 4.06], [8.82, 5.06, 0.47], [12.52, 9.75, 7.04], [11.9, 9.57, 13.07], [4.47, 8.6, 5.41], [13.07, 2.92, 10.09], [4.84, 0.86, 6.17], [9.47, 6.86, 5.75]], "S": [[2.96, 6.29, 6.66], [5.37, 10.3, 10.83], [6.4, 9.23, 0.62], [13.16, 4.8, 11.74], [5.48, 10.92, 7.14], [10.72, 11.18, 6.1], [3.49, 6.06, 12.12], [11.75, 10.1, 9.44], [9.69, 7.61, 8.47], [4.9, 7.24, 9.13], [5.68, 4.31, 0.94], [6.4, 4.47, 11.13], [3.39, 10.13, 2.52], [5.99, 1.13, 2.95], [1.67, 10.28, 7.0], [11.31, 4.95, 1.56], [0.56, 0.42, 6.67], [2.5, 13.0, 4.12], [11.88, 8.27, 3.87], [1.41, 11.53, 12.27], [12.86, 1.9, 3.15], [0.87, 5.27, 4.05], [1.48, 1.37, 10.85], [9.61, 4.02, 7.0], [12.69, 7.27, 7.0]], "Se": [[3.85, 3.61, 8.63], [6.75, 6.84, 6.02], [7.88, 0.73, 5.78], [4.52, 0.43, 9.2], [8.45, 7.0, 2.55], [7.37, 10.6, 4.27], [0.95, 7.8, 1.13], [0.1, 4.03, 7.75], [5.03, 0.71, 12.58], [12.86, 11.19, 1.9], [2.72, 2.33, 1.67], [4.77, 4.44, 4.43], [9.82, 6.93, 11.85], [8.43, 3.75, 3.59], [2.03, 8.97, 10.46], [10.56, 2.08, 10.17]]}}, "density": {"method": "The volume that VASP's r²SCAN+rVV10 gave after the learned potential's quench.", "known_error": "It was about 4% under the measured density in 32 chalcogenide glasses and films.", "g_per_cm3": 4.65}, "thermal_conductivity": {"method": "Calculated by the harmonic theory of Allen and Feldman, in r²SCAN+rVV10 without spin, by our plane-wave PAW DFT code. That relaxed the cell's atoms again at its volume, to 0.003 eV/Å, and found its force constants by perturbation theory, at 300 eV and Γ. They were interpolated to 4×4×4 wavevectors. The long-ranged forces of the Born charges are left out in this cell, and the levels there are smeared by 0.05 eV. A mode's diffusivity sums its couplings to the others by the heat flux, and we gave that sum's delta function a Gaussian's standard deviation of 0.49 meV, which is four spacings of the lower half of the modes. The modes have Bose–Einstein statistics, and the structure is frozen at every temperature. Anharmonicity, the long free paths of sound waves, any electrons' heat and a film's interfaces are left out.", "known_error": "It usually reads low, and it failed its check on changes. For about 35 chalcogenide glasses and films at room temperature, it gave a median of about 0.75 of the measured value, and 0.6 to 1.15 for eight in ten. Most bulk selenides read about 0.7, as did Ge₂Sb₂Te₅, the best-measured film, while one laboratory's films and two Te-rich glasses mostly read high. It followed the changes among bulk Ge–Ga–Se glasses, but among like tellurides it did worse than assuming none. Other temperatures are unchecked, and many such glasses soften or crystallise below 600 K.", "at_300_k_w_per_m_k": 0.26, "along_x_y_and_z_at_300_k_w_per_m_k": [0.255, 0.266, 0.26], "by_temperature_w_per_m_k": {"100 K": 0.221, "150 K": 0.243, "200 K": 0.252, "250 K": 0.257, "300 K": 0.26, "400 K": 0.263, "500 K": 0.265, "600 K": 0.265}, "notes_on_the_results": {"cautions": ["Its response to a field was very uneven, or off by over 10% by the program's estimate, so it was run again without the field."]}}, "run_times": ["r²SCAN+rVV10 relaxation, perturbation theory with a field and Allen–Feldman sums in our DFT code (98 atoms): 703 s on 16 vCPUs (AMD EPYC).", "r²SCAN+rVV10 relaxation, perturbation theory and Allen–Feldman sums in our DFT code (98 atoms): 715 s on 16 vCPUs (AMD EPYC)."]}